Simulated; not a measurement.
{"formula": "CeAgSb2", "space_group": "P4/nmm", "property": "altermagnetism and spin splitting", "method": {"name": "r²SCAN+rVV10", "program": "dft", "known_error": "Its classing of a given order agreed with a second analysis for all 137 antiferromagnets in our tests, so it is as sure as the calculated order and structure."}, "notes": ["These values belong to the calculated collinear order, which may well not be the real one, and another order would have others.", "The values leave out spin–orbit coupling.", "The remaining notes are on the crystal's structure and ground state.", "r²SCAN leaves the 4f electron of trivalent Ce at the Fermi level, which can make an insulator a metal. A partly filled 4f shell has several states in r²SCAN, and a calculation can end in one that is up to 0.1 eV per atom above the lowest.", "r²SCAN+rVV10 can give a metal moments that are too large, or that the real one lacks, and can choose the wrong order."], "caution": "The crystal's structure or ground state is in some doubt; see the notes after the results.", "values": {"is_altermagnet": false, "largest_spin_moment_within_a_sphere_μB": 0.91}, "measured": ["Measured: ordered moment 0.33 μB (tetragonal ZrCuSi2 type, for Ce, neutron powder diffraction)."], "structure": {"origin_choice": 2, "cell": {"a": 4.359, "c": 10.762}, "sites": [["Ce", "2c", 0.25, 0.25, 0.2634], ["Ag", "2a", 0.75, 0.25, 0], ["Sb", "2b", 0.75, 0.25, 0.5], ["Sb", "2c", 0.25, 0.25, 0.8263]], "relaxed_in": "r²SCAN+rVV10", "starting_structure": "a measured one from the Crystallography Open Database"}, "ground_state": {"method": "r²SCAN+rVV10", "program": "dft", "energy_above_hull_meV_per_atom": 0, "magnetic_order": "antiferromagnetic", "kind_of_order_is_decided_in_this_method": false}, "notes_on_the_results": {"notes": ["In the calculated order, spins are opposed in all of the Ce–Ce pairs at 4.36 Å and in half at 5.95 Å. The real crystal's pattern can be another.", "It isn't an altermagnet, since a translation takes one spin's atoms to the other's, which makes the two spins' bands the same at every k-point. None of the orders that were searched is one.", "The remaining notes are on the crystal's structure and ground state.", "The magnetic order is undecided, since the states that were compared may fill their orbitals differently."]}}